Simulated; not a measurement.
{"formula": "YZnIn", "space_group": "Imm2", "property": "plasma frequency and Fermi velocity", "method": {"name": "r²SCAN", "program": "The DFT code and BoltzTraP2 26.3.1", "known_error": "In our tests on 28 metals, its plasma frequencies missed the measured ones by 13% in the median and were mostly too high, most of all in the magnets Fe and FeSn, at 1.7 and 2.6 times the measured."}, "notes": ["BoltzTraP2 interpolated the bands from 1718 irreducible k-points. The sums over the Fermi surface are at 300 K, without spin–orbit coupling. The plasma frequency is Drude's, unscreened. All electrons are taken to have one mean free path λ, which isn't calculated. Correlations that make electrons heavier are left out."], "caution": "The crystal's structure or ground state is in some doubt; see the notes after the results.", "structure": {"cell": {"a": 4.62, "b": 7.274, "c": 8.103}, "sites": [["Y", "2a", 0, 0, 0], ["Y", "2b", 0, 0.5, 0.0152], ["Zn", "4d", 0, 0.2018, 0.6761], ["In", "4d", 0, 0.2249, 0.338]], "relaxed_in": "r²SCAN", "starting_structure": "a calculated one from the Open Quantum Materials Database"}, "values": {"plasma_frequency_eV": 3.14, "rms_fermi_velocity_1e5_m_per_s": 4.25, "resistivity_times_mean_free_path_1e-16_ohm_m2": 25.4, "lowest_plasma_frequency_eV": 2.46, "highest_plasma_frequency_eV": 3.44, "resistivity_times_mean_free_path_along_best_axis_1e-16_ohm_m2": 21.6, "resistivity_times_mean_free_path_along_worst_axis_1e-16_ohm_m2": 36.9}, "ground_state": {"method": "r²SCAN", "program": "dft", "energy_above_hull_meV_per_atom": 44, "magnetic_order": "none"}, "notes_on_the_results": {"notes": ["The plasma frequency is 3.44 eV along a, 3.43 along c and 2.46 along b, with a root mean square of 3.14. On their own k-mesh, these sums have 0.47 states per eV and atom at the Fermi level.", "The resistivity times λ is 21.6 × 10⁻¹⁶ Ω m² along a, 22.4 along c and 36.9 along b, with a harmonic mean of 25.4.", "The remaining notes are on the crystal's structure and ground state.", "The crystal lies 44 meV per atom above another structure of this formula, one built by analogy with a form of ErZnGa, in space group P6_3mc."]}, "run_times": {"this_property": ["r²SCAN single point with band energies (6 atoms, 360 k-points, bands at 106 k-points): 33 s on 4 vCPUs (Intel Xeon).", "r²SCAN single point with band energies, 6 runs (6 atoms, 360 k-points): from 12 s (bands at 249 k-points) to 44 s (bands at 1,718 k-points) on 16 vCPUs (Intel Xeon), summing to 2.6 min.", "BoltzTraP2, band interpolation and Boltzmann transport, 4 runs (6 atoms, 4 bands): from 4 s (106 irreducible k-points) to 18 s (1,718 irreducible k-points) on 4 vCPUs (AMD EPYC), summing to 34 s.", "Together these used 47 vCPU-minutes."]}}